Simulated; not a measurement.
{"material": "amorphous Zr₀.₆Be₀.₄O₁.₆ on 4H-SiC", "family": "amorphous insulators on GaN and silicon carbide", "design": {"channel": "4H-SiC", "host": "Zr", "guest": "Be", "share": 0.4, "nitrogen": 0}, "what": "one cell of amorphous Zr₀.₆Be₀.₄O₁.₆", "formula": "Be17Zr26O69", "method": "Quenched from the melt with the learned potential PET-MAD, which also gave the vibrations, and relaxed with its cell in r²SCAN (our DFT code). The gap with vibrations is from one snapshot, so its difference from the gap at rest is noisy. A gap is at Γ. It passes over one filled level for every 20 anions, and up to as many empty ones that are spread over fewer than ten atoms. The optical permittivity is from r²SCAN in VASP.", "check_against_measurements": {"summary": "Barriers for holes were compared with 18 photoemission values from three groups, mostly of simple oxides on GaN. A change of insulator within one group's values was 0.63 eV off, against 1.03 eV for predicting no change, but among the metal oxides alone it was hardly better than predicting no change. Barriers for electrons failed the same check (1.6 eV off, no better than no change), and oxynitrides, the interface's own dipole and the other properties are unchecked.", "properties": {"barrier for holes": {"bar": "missed, with an error in a change of 0.63 eV, where 0.5 was allowed and predicting no change gives 1.03", "least_change_taken_as_resolved": "0.65 eV"}}, "failed": {"barrier for electrons": "an error in a change of 1.63 eV, against a bar of 0.50 and 1.60 for predicting no change"}}, "known_limit": "Against 12 measured cases on GaN and SiC, ten of this method's conduction edges were within about 0.8 eV, as often high as low. MgO's was about 3 eV too low, and that of an oxide of Al and Ti 1.5 eV too high. So a change in the barrier for electrons between insulators was no better than predicting none.", "caveats": ["By our own rule, a cell is partly crystallised if its cations' strongest Bragg peak is over half a perfect crystal's. Glassy ones have 0.15 to 0.4 of it, and some lie between.", "The hybrid's gaps of these glasses can miss those of real films by about 2 eV either way. Silica's is 9.9 eV against a measured 8.9 (Afanas'ev and Stesmans, 2000), and MgO's barriers on GaN are 2.3 eV for holes and 0.1 for electrons, against a measured 1.2 and 2.8 (Supardan and colleagues, 2019)."], "quench_ps": 14.4, "partly_crystallised": false, "density_g_cm3": 4.61, "optical_permittivity_zz": 4.062, "gap_ev": {"r2scan": 4.532, "hse06": 5.655, "dielectric_dependent_pbe0": 6.39, "dielectric_dependent_pbe0_with_vibrations": 6.244}, "cations": {"Be": {"anions_around": 3.765, "median_bond_angstrom": 1.628}, "Zr": {"anions_around": 6.654, "median_bond_angstrom": 2.128}}, "largest_force_left_ev_angstrom": 0.047, "structure_from_learned_potential": {"lattice_angstrom": [[11.003, 0.0, 0.0], [0.0, 11.003, 0.0], [0.0, 0.0, 11.003]], "sites_fractional": [["Be", 0.9092, 0.3837, 0.4374], ["O", 0.0959, 0.9039, 0.501], ["Zr", 0.1774, 0.547, 0.5172], ["O", 0.5515, 0.6278, 0.7533], ["Zr", 0.6141, 0.2773, 0.4316], ["Be", 0.6174, 0.9853, 0.1154], ["Be", 0.0651, 0.0221, 0.5806], ["O", 0.2625, 0.6657, 0.4063], ["O", 0.3995, 0.9868, 0.4356], ["O", 0.022, 0.0104, 0.2264], ["O", 0.6304, 0.4125, 0.7907], ["Zr", 0.4014, 0.0244, 0.2531], ["Zr", 0.5112, 0.9803, 0.5871], ["O", 0.6922, 0.7199, 0.1586], ["O", 0.0606, 0.7288, 0.3002], ["O", 0.6531, 0.6544, 0.5543], ["O", 0.3298, 0.5294, 0.6386], ["Zr", 0.262, 0.4475, 0.8026], ["O", 0.217, 0.8646, 0.029], ["Be", 0.1268, 0.6757, 0.7455], ["O", 0.7601, 0.955, 0.1687], ["O", 0.0749, 0.3747, 0.1359], ["Be", 0.2549, 0.9961, 0.9987], ["Zr", 0.5727, 0.5402, 0.9299], ["O", 0.5208, 0.076, 0.7713], ["O", 0.0574, 0.1536, 0.9666], ["O", 0.5925, 0.8515, 0.7114], ["O", 0.169, 0.3127, 0.6766], ["O", 0.8121, 0.7053, 0.3638], ["O", 0.2791, 0.0777, 0.1135], ["Zr", 0.3791, 0.7174, 0.7104], ["Zr", 0.6853, 0.4881, 0.6273], ["O", 0.3898, 0.5215, 0.9173], ["O", 0.8519, 0.3969, 0.9476], ["O", 0.01, 0.3855, 0.5396], ["Be", 0.1876, 0.6368, 0.2925], ["Be", 0.3911, 0.4051, 0.5878], ["O", 0.3859, 0.8212, 0.8675], ["Zr", 0.3136, 0.6985, 0.0003], ["O", 0.529, 0.8911, 0.2096], ["O", 0.2328, 0.6481, 0.8361], ["O", 0.0045, 0.0371, 0.7171], ["Zr", 0.86, 0.1569, 0.6576], ["Be", 0.0387, 0.3791, 0.683], ["O", 0.8503, 0.5315, 0.6991], ["O", 0.4385, 0.7595, 0.536], ["Be", 0.7667, 0.922, 0.5387], ["Zr", 0.1958, 0.2499, 0.0803], ["Zr", 0.8869, 0.2255, 0.9629], ["Zr", 0.2732, 0.8455, 0.4729], ["O", 0.1854, 0.1044, 0.5936], ["Be", 0.5441, 0.7341, 0.1822], ["O", 0.4814, 0.6718, 0.0696], ["O", 0.6011, 0.3986, 0.2835], ["Zr", 0.7921, 0.8089, 0.0299], ["Zr", 0.8858, 0.1176, 0.2905], ["Be", 0.3251, 0.295, 0.3562], ["O", 0.9593, 0.7653, 0.0876], ["Zr", 0.5548, 0.2518, 0.7179], ["O", 0.8555, 0.829, 0.6076], ["O", 0.9884, 0.7107, 0.7613], ["O", 0.3517, 0.3332, 0.1223], ["O", 0.8543, 0.5249, 0.1886], ["O", 0.0462, 0.5585, 0.9737], ["O", 0.3948, 0.3294, 0.723], ["O", 0.8426, 0.9403, 0.4039], ["O", 0.7446, 0.6436, 0.937], ["O", 0.5993, 0.3964, 0.0295], ["O", 0.5412, 0.1075, 0.1347], ["O", 0.3468, 0.9153, 0.6634], ["O", 0.2626, 0.8916, 0.2852], ["O", 0.1957, 0.2536, 0.31], ["O", 0.532, 0.4067, 0.552], ["O", 0.8293, 0.8711, 0.8517], ["Zr", 0.9558, 0.7869, 0.4524], ["O", 0.6307, 0.88, 0.476], ["Zr", 0.1058, 0.8631, 0.1776], ["Zr", 0.1281, 0.2428, 0.4922], ["Zr", 0.1381, 0.1578, 0.7856], ["O", 0.219, 0.3031, 0.9065], ["O", 0.0881, 0.5169, 0.7163], ["O", 0.568, 0.6866, 0.3287], ["Zr", 0.676, 0.9772, 0.822], ["O", 0.7296, 0.0282, 0.6297], ["O", 0.9714, 0.1265, 0.5059], ["O", 0.2646, 0.0395, 0.8652], ["O", 0.7691, 0.1429, 0.8399], ["O", 0.7224, 0.1562, 0.3659], ["O", 0.8422, 0.189, 0.1303], ["O", 0.725, 0.2845, 0.6103], ["Be", 0.0866, 0.3607, 0.278], ["Zr", 0.5204, 0.2917, 0.1504], ["O", 0.9685, 0.2941, 0.3414], ["O", 0.2039, 0.7188, 0.6249], ["Zr", 0.7051, 0.8481, 0.3086], ["O", 0.9665, 0.2753, 0.7622], ["Be", 0.6214, 0.7217, 0.6752], ["O", 0.0056, 0.6266, 0.5261], ["Be", 0.3444, 0.9429, 0.8028], ["Be", 0.9026, 0.822, 0.7401], ["Zr", 0.8939, 0.5523, 0.881], ["Be", 0.9654, 0.6039, 0.6581], ["O", 0.635, 0.9231, 0.9869], ["O", 0.4421, 0.2182, 0.326], ["O", 0.5235, 0.1642, 0.5542], ["O", 0.2094, 0.6521, 0.1494], ["Be", 0.5584, 0.7246, 0.4679], ["O", 0.1191, 0.5015, 0.3238], ["O", 0.777, 0.4426, 0.4429], ["Zr", 0.0243, 0.5678, 0.1496], ["Zr", 0.718, 0.5563, 0.2963], ["O", 0.295, 0.3684, 0.4766]]}, "structure_after_r2scan": {"lattice_angstrom": [[10.889, 0.007, 0.033], [0.007, 10.707, -0.257], [0.033, -0.257, 11.219]], "sites_fractional": [["Be", 0.9109, 0.3773, 0.4312], ["O", 0.0939, 0.9064, 0.4915], ["Zr", 0.1799, 0.549, 0.5234], ["O", 0.5362, 0.6474, 0.7756], ["Zr", 0.6089, 0.2802, 0.429], ["Be", 0.6164, 0.9767, 0.1189], ["Be", 0.0564, 0.0157, 0.5837], ["O", 0.2452, 0.6643, 0.4065], ["O", 0.4031, 0.987, 0.4323], ["O", 0.0167, 0.0061, 0.2041], ["O", 0.638, 0.422, 0.7856], ["Zr", 0.4021, 0.0254, 0.2527], ["Zr", 0.5137, 0.9832, 0.582], ["O", 0.6937, 0.7085, 0.1576], ["O", 0.0461, 0.7326, 0.2918], ["O", 0.6457, 0.6518, 0.5679], ["O", 0.3187, 0.5364, 0.6449], ["Zr", 0.2451, 0.4563, 0.8048], ["O", 0.2113, 0.8333, 0.0232], ["Be", 0.1432, 0.7278, 0.7467], ["O", 0.7611, 0.9514, 0.1699], ["O", 0.0879, 0.3264, 0.1359], ["Be", 0.2889, 0.9448, 0.9706], ["Zr", 0.5734, 0.5438, 0.9285], ["O", 0.5043, 0.089, 0.7824], ["O", 0.0333, 0.1492, 0.9509], ["O", 0.5823, 0.8565, 0.7145], ["O", 0.1585, 0.3176, 0.6754], ["O", 0.8057, 0.6982, 0.3696], ["O", 0.2898, 0.0418, 0.1047], ["Zr", 0.3849, 0.7562, 0.7277], ["Zr", 0.7066, 0.4879, 0.6226], ["O", 0.3849, 0.5105, 0.9155], ["O", 0.9181, 0.4338, 0.9738], ["O", 0.0049, 0.3879, 0.5385], ["Be", 0.1592, 0.6263, 0.2989], ["Be", 0.3896, 0.4132, 0.5947], ["O", 0.3896, 0.881, 0.8798], ["Zr", 0.2919, 0.6581, 0.0124], ["O", 0.5314, 0.8869, 0.2117], ["O", 0.2452, 0.6796, 0.83], ["O", 0.9931, 0.0126, 0.718], ["Zr", 0.8481, 0.1567, 0.6603], ["Be", 0.0267, 0.3839, 0.6823], ["O", 0.8467, 0.5655, 0.7158], ["O", 0.4362, 0.7668, 0.5403], ["Be", 0.7637, 0.9196, 0.5407], ["Zr", 0.2089, 0.2053, 0.0461], ["Zr", 0.8806, 0.2478, 0.9586], ["Zr", 0.2747, 0.8487, 0.4755], ["O", 0.1793, 0.0983, 0.6032], ["Be", 0.5403, 0.7245, 0.1852], ["O", 0.4718, 0.6625, 0.0747], ["O", 0.5988, 0.3981, 0.2817], ["Zr", 0.7879, 0.8011, 0.0212], ["Zr", 0.8712, 0.1117, 0.2627], ["Be", 0.3234, 0.2875, 0.3683], ["O", 0.9555, 0.7151, 0.0343], ["Zr", 0.5495, 0.2639, 0.716], ["O", 0.8589, 0.8375, 0.6078], ["O", 0.0045, 0.7443, 0.7647], ["O", 0.3529, 0.3047, 0.1042], ["O", 0.8701, 0.5071, 0.1988], ["O", 0.1292, 0.5393, 0.963], ["O", 0.3883, 0.335, 0.721], ["O", 0.8405, 0.9395, 0.4021], ["O", 0.7473, 0.6404, 0.9284], ["O", 0.6068, 0.3929, 0.0237], ["O", 0.5451, 0.1037, 0.1361], ["O", 0.3522, 0.9427, 0.6684], ["O", 0.2618, 0.8892, 0.2878], ["O", 0.199, 0.2316, 0.327], ["O", 0.5344, 0.4117, 0.5607], ["O", 0.8243, 0.8852, 0.8533], ["Zr", 0.9525, 0.7861, 0.4505], ["O", 0.6332, 0.8718, 0.478], ["Zr", 0.1193, 0.8574, 0.1797], ["Zr", 0.1235, 0.2358, 0.499], ["Zr", 0.1291, 0.158, 0.7809], ["O", 0.2085, 0.2989, 0.8947], ["O", 0.0667, 0.5217, 0.732], ["O", 0.5671, 0.6838, 0.331], ["Zr", 0.6649, 0.9829, 0.8329], ["O", 0.7145, 0.0281, 0.6342], ["O", 0.9677, 0.1261, 0.5248], ["O", 0.2558, 0.0615, 0.8785], ["O", 0.7551, 0.1573, 0.8406], ["O", 0.7159, 0.153, 0.358], ["O", 0.825, 0.1982, 0.1162], ["O", 0.7283, 0.2852, 0.6042], ["Be", 0.093, 0.3297, 0.2788], ["Zr", 0.5255, 0.2903, 0.1435], ["O", 0.9668, 0.2754, 0.3399], ["O", 0.2108, 0.7428, 0.6272], ["Zr", 0.7032, 0.8431, 0.3092], ["O", 0.9549, 0.2804, 0.7621], ["Be", 0.6185, 0.7202, 0.6898], ["O", 0.0088, 0.6328, 0.5347], ["Be", 0.3753, 0.0044, 0.8027], ["Be", 0.9212, 0.8711, 0.7389], ["Zr", 0.9397, 0.5897, 0.8848], ["Be", 0.967, 0.6283, 0.6661], ["O", 0.6306, 0.9153, 0.9892], ["O", 0.4432, 0.22, 0.325], ["O", 0.5227, 0.1684, 0.554], ["O", 0.1991, 0.6319, 0.1638], ["Be", 0.5595, 0.724, 0.4738], ["O", 0.1089, 0.4832, 0.3165], ["O", 0.7767, 0.437, 0.4395], ["Zr", 0.0391, 0.5095, 0.1291], ["Zr", 0.723, 0.5483, 0.2867], ["O", 0.2941, 0.371, 0.4826]]}, "run_times": ["r²SCAN and HSE06 on the channel's crystal in our DFT code (8 atoms): 8 s on 16 vCPUs (Intel Xeon).", "melt, quench and vibrations of the glass with PET-MAD, 6 runs (112 atoms): 928 to 2,908 s each on 4 vCPUs (AMD EPYC, Intel Xeon).", "r²SCAN relaxation of the glass in our DFT code, 6 runs (112 atoms): 123 to 518 s each on 16 vCPUs (AMD EPYC, Intel Xeon).", "levels of the glass in our DFT code, once with HSE06 and twice with dielectric-dependent PBE0, 6 runs (112 atoms): 286 to 449 s each on 16 vCPUs (AMD EPYC, Intel Xeon).", "melt and quench of the insulator on the channel with PET-MAD, 10 runs (284 atoms): 678 to 1,928 s each on 16 vCPUs (Intel Xeon).", "r²SCAN relaxation of the stack in our DFT code, 10 runs (380 atoms): 166 to 550 s each on 16 vCPUs (AMD EPYC, Intel Xeon)."]}